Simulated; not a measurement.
{"formula": "Ba2Au7Zn", "space_group": "P-4m2", "property": "plasma frequency and Fermi velocity", "method": {"name": "r²SCAN", "program": "The DFT code and BoltzTraP2 26.3.1", "known_error": "In our tests on 28 metals, its plasma frequencies missed the measured ones by 13% in the median and were mostly too high, most of all in the magnets Fe and FeSn, at 1.7 and 2.6 times the measured."}, "notes": ["BoltzTraP2 interpolated the bands from 92 irreducible k-points. The sums over the Fermi surface are at 300 K, without spin–orbit coupling. The plasma frequency is Drude's, unscreened. All electrons are taken to have one mean free path λ, which isn't calculated. Correlations that make electrons heavier are left out."], "values": {"plasma_frequency_eV": 4.07, "rms_fermi_velocity_1e5_m_per_s": 6.91, "resistivity_times_mean_free_path_1e-16_ohm_m2": 22.0, "lowest_plasma_frequency_eV": 3.15, "highest_plasma_frequency_eV": 4.46, "resistivity_times_mean_free_path_along_best_axis_1e-16_ohm_m2": 18.9, "resistivity_times_mean_free_path_along_worst_axis_1e-16_ohm_m2": 32.7}, "structure": {"cell": {"a": 4.664, "c": 11.134}, "sites": [["Ba", "2g", 0, 0.5, 0.244], ["Au", "1a", 0, 0, 0], ["Au", "1b", 0.5, 0.5, 0], ["Au", "1c", 0.5, 0.5, 0.5], ["Au", "2g", 0, 0.5, 0.6219], ["Au", "2g", 0, 0.5, 0.8621], ["Zn", "1d", 0, 0, 0.5]], "relaxed_in": "r²SCAN", "starting_structure": "a calculated one from the Alexandria database"}, "ground_state": {"method": "r²SCAN", "program": "dft", "energy_above_hull_meV_per_atom": 71, "magnetic_order": "none"}, "notes_on_the_results": {"notes": ["The plasma frequency is 4.46 eV in the ab plane and 3.15 along c, with a root mean square of 4.07. On their own k-mesh, these sums have 0.32 states per eV and atom at the Fermi level.", "The resistivity times λ is 18.9 × 10⁻¹⁶ Ω m² in the ab plane and 32.7 along c, with a harmonic mean of 22.0."]}, "run_times": {"this_property": ["r²SCAN single point with band energies (10 atoms, 196 k-points, bands at 40 k-points): 54 s on 4 vCPUs (Intel Xeon).", "r²SCAN single point with band energies, 2 runs (10 atoms, 196 k-points): 14 s (bands at 92 k-points) and 50 s (bands at 320 k-points) on 16 vCPUs (AMD EPYC).", "BoltzTraP2, band interpolation and Boltzmann transport, 2 runs (10 atoms, 7 bands): 6 s (40 irreducible k-points) and 7 s (92 irreducible k-points) on 4 vCPUs (AMD EPYC).", "Together these used 22 vCPU-minutes."]}}